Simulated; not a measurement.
{"formula": "EuGa2As2O7", "space_group": "R32", "property": "lattice thermal conductivity", "of": {"temperature_K": 300}, "method": {"name": "the phonons' Boltzmann equation with three-phonon, four-phonon and isotope scattering but none by spins, and wave-like tunnelling between branches, on forces from r²SCAN", "program": "The DFT code, phono3py 4.13 and FourPhonon 1.3, with our own scripts for the force constants", "known_error": "In our tests near 300 K, some in PBEsol, crystals that were too anharmonic for this method or had imaginary modes came out at 0.3 to 4 times the measured value."}, "notes": ["The crystal is taken as perfectly ordered, and any mixing of its elements on one kind of site, as in a solid solution, would usually lower the conductivity, and greatly if their masses differ widely.", "The forces are those of the ferromagnetic state that was calculated, at 0 K. Heat that the spins carry is left out, and so is their scattering of phonons. That scattering would lower the lattice's part, above all where the spins are disordered. In our test at 300 K, MnF₂, MnO and MnTe, and NiO and Fe₂O₃ with a U, came out at 0.7 to 1.4 times their measured conductivities, but Cr₂O₃ at 3.4 times.", "An element's sites are numbered in the order in which the structure lists them.", "Wavevectors q are in the reciprocal axes of the conventional cell.", "The remaining notes are on the crystal's structure and ground state.", "r²SCAN can make the volume of a compound of divalent Eu 5% too small.", "r²SCAN puts europium's filled 4f states too high, so the real gap may be much wider than r²SCAN's.", "r²SCAN can choose the wrong magnetic order, or give one to a crystal that really has none."], "caution": "Some of these results are doubtful; see the notes after them.", "structure": {"cell": {"a": 5.255, "c": 24.206}, "sites": [["Eu", "3a", 0, 0, 0], ["Ga", "6c", 0, 0, 0.4271], ["As", "6c", 0, 0, 0.231], ["O", "3b", 0, 0, 0.5], ["O", "18f", 0.0212, 0.3989, 0.9356]], "relaxed_in": "r²SCAN", "starting_structure": "a calculated one from the Alexandria database"}, "values": {"conductivity_W_per_m_K": null}, "ground_state": {"method": "r²SCAN", "program": "dft", "energy_above_hull_meV_per_atom": 48, "magnetic_order": "ferromagnetic", "kind_of_order_is_decided_in_this_method": false}, "notes_on_the_results": {"notes": ["The conductivity isn't settled, since the calculation gives its phonons a mean width of 29.2% of their frequencies, counting none as over 100%, which is too wide for the method, whose limit is 8%. That width may be the method's error, since the crystal has stiff bonds, with phonons up to 980 cm⁻¹, and where such bonds swing, as in a molecular ion, this method can overstate four-phonon scattering. Without four-phonon scattering, whose calculated rates are unsure once they are so high, the mean width would be 3.5%. The fitted force constants give no imaginary phonon.", "The solution itself came to 0.61 W/(m K), as a mean over directions. That and the figures below may be far off, and count as no values. In our tests, crystals that were too anharmonic mostly came out at 0.4 to 0.9 times their measured conductivities, but CuI at 4 times. The force constants were fitted to the forces in 118 randomly displaced supercells, with Born charges found by perturbation theory with PBEsol+U, on the crystal as relaxed in that, with a U of 8.8 eV on Eu.", "By direction, the solution came to 0.65 W/(m K) in the plane of a and b, and 0.54 along c.", "The heat capacity is 1.99 MJ/(m³ K). In displacements as large as classical thermal motion's, the cubic forces are 17% of the harmonic ones. The strongest bonds set that figure, which says little of a loosely held atom. Over all the modes, most of which carry little heat, the phonons' widths are on average 29.2% of their frequencies, and would be 3.5% without four-phonon scattering. Four-phonon collisions make 49% of the scattering of those that carry the heat.", "Half of the heat is carried by phonons below 231 cm⁻¹, and nine tenths below 681, in a spectrum that reaches 980 and whose widest gap runs from 327 to 528. Half is carried by free paths of over 0.65 nm, in modes that hold 4.9% of the heat capacity. Half is carried by phonons that are faster than 1.8 km/s, and half by those that live longer than 0.40 ps. These medians follow whichever modes still carry the heat, so more scattering can raise them.", "By frequency, in steps of 100 cm⁻¹ from zero, the shares of the heat are 32, 15, 23, 1, 0, 8, 14 and 7%. By branch, counted from the lowest at each wavevector, the first 6 carry 12, 10, 4, 1, 2 and 1%, and the other 30 together 70%.", "These are the 8 modes with the largest shares of the heat on this mesh of 729 wavevectors, each with its number of equivalent wavevectors, its frequency, speed and lifetime, and their joint share: branch 1 at q = (0, 0, 1/3), ×2, 4 cm⁻¹, 2.2 km/s, 16 ps, 2.6%; branch 2 at q = (1/9, 0, 0), ×6, 21 cm⁻¹, 2.5 km/s, 1.6 ps, 2.1%; branch 1 at q = (0, 1/9, 1/3), ×6, 23 cm⁻¹, 2.6 km/s, 1.6 ps, 1.8%; branch 2 at q = (1/9, 1/9, 1/3), ×12, 35 cm⁻¹, 2.4 km/s, 1.0 ps, 1.5%; branch 3 at q = (0, 0, 1/3), ×2, 20 cm⁻¹, 4.4 km/s, 1.8 ps, 1.2%; branch 33 at q = (0, 1/9, 1/3), ×6, 704 cm⁻¹, 7.5 km/s, 0.44 ps, 1.1%; branch 1 at q = (1/9, 0, 0), ×6, 14 cm⁻¹, 1.9 km/s, 1.5 ps, 1.1%; branch 2 at q = (0, 1/9, 1/3), ×6, 25 cm⁻¹, 2.4 km/s, 0.98 ps, 1.0%. The modes nearest Γ also stand for the longer waves that the mesh misses, so their shares, and those of the lowest frequencies, depend on the mesh. The four-phonon rates are sampled at random, so the lifetime and share of a mode that is scattered mostly that way can be far off.", "It would be 165% higher without four-phonon scattering, the same with one isotope of each element, and the same by relaxation times. The rise without four-phonon scattering is more than those collisions' share suggests, partly since it rests on modes with little other scattering, which are sampled coarsely. Tunnelling between modes gives 71% of it, or 0.44 W/(m K), which is left out of the shares of the heat above. In grains of 100 nm, whose walls scatter every phonon, it is 0.61 W/(m K), or 100% as much. That includes 0.44 W/(m K) of tunnelling, which was calculated again with the walls' scattering added to the modes' widths. Of the heat in those grains, tunnelling aside, half is carried below 232 cm⁻¹ and nine tenths below 681, and the lowest three branches carry 25%. With tunnelling, the conductivity within such a grain is 0.65 W/(m K) along a, 0.65 along b and 0.54 along c. Tunnelling isn't calculated again for the mean values without four-phonon scattering and with one isotope of each element, but is held at 0.44 W/(m K).", "By the fitted force constants, the lowest optical mode at Γ is 45 cm⁻¹, moving the atoms mostly perpendicular to c, with 49% of its kinetic energy on O (33% on O2 and 16% on O1), 26% on As and 24% on Ga; and the lowest mode of the waves that double the cell, at q = (0, 0, 3/2), is 25 cm⁻¹, moving the atoms mostly perpendicular to c, with 33% of its kinetic energy on As, 28% on Eu, 20% on Ga and 19% on O (19% on O2). Under 40 cm⁻¹ the fit can be off by tens of cm⁻¹, and can hide a weak instability. A mode can be low because its atoms are heavy, so these shares needn't show which atom is held most loosely.", "At 300 K its phonons are strongly damped. Heat then also shifts their frequencies, which is left out, and can change the value by a third or more. The widths and the four-phonon share may be too high, and the conductivity too low, since the crystal has stiff bonds, with phonons up to 980 cm⁻¹, and where such bonds swing, as in a molecular ion, this method can overstate four-phonon scattering.", "A separate calculation of its harmonic spectrum, by frozen waves, found no imaginary mode at its own wavevectors.", "The remaining notes are on the crystal's structure and ground state.", "The magnetic order is undecided, since the lowest states are too close to rank with confidence."]}, "run_times": {"this_property": ["Drawing of randomly displaced supercells: 1 s on 4 vCPUs (AMD EPYC).", "r²SCAN single point, 122 runs (spin-polarised): from 10 s (48 atoms, 2×2×2 k-mesh) to 2.3 min (60 atoms, 16 k-points) on 16 vCPUs, summing to 67 min.", "PBEsol+U single point, 2 runs (12 atoms, spin-polarised): 13 s (49 k-points) and 30 s (196 k-points) on 4 vCPUs (Intel Xeon).", "PBEsol+U relaxation (12 atoms, 49 k-points, spin-polarised, 6 steps): 25 s on 4 vCPUs (Intel Xeon).", "PBEsol+U single point with band energies, 3 runs (12 atoms, 196 k-points, spin-polarised): from 43 s (bands at 26 k-points) to 48 s (bands at 30 k-points) on 4 vCPUs (Intel Xeon), summing to 2.3 min.", "PBEsol+U DFPT permittivity and Born charges with their ground state (12 atoms, 49 k-points, further k-points of its own for the field's response, spin-polarised): 11 s on 16 vCPUs (AMD EPYC).", "phono3py and FourPhonon, phonon Boltzmann transport with three-phonon scattering and randomly sampled four-phonon processes, after a fit of force constants to given forces (12 atoms, 729 three-phonon q-points): 4.4 min on 16 vCPUs (AMD EPYC).", "Together these used 19 vCPU-hours."]}}